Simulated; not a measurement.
{"formula": "RbLaZnS3", "space_group": "Cmcm", "property": "spin–orbit splittings at the band edges", "method": {"name": "r²SCAN with spin–orbit coupling", "program": "dft", "known_error": "In our tests on 11 semiconductors with no atom heavier than tellurium, r²SCAN's split-off energies were typically 5% under the measured ones (in Carrier and Wei, arXiv:cond-mat/0403409), while its gaps are usually too narrow, and its spin splittings have had only one test against measurement (Sakano et al., arXiv:1205.3005)."}, "notes": ["The bands, and so the gap, were made self-consistent with spin–orbit coupling, with no atom moved.", "The crystal has an inversion, which with time reversal keeps every level twofold, so no band's spins are split.", "The remaining notes are on the crystal's structure and ground state.", "The gap in r²SCAN+rVV10 is typically 20 to 30% too narrow, by our tests."], "values": {"r²SCAN_gap_without_the_coupling_eV": 3.09, "r²SCAN_gap_with_the_coupling_eV": 3.07, "valence_top_at": "Γ", "conduction_bottom_at": "Γ", "valence_spin_splitting_meV": 0, "valence_spin_splitting_coefficient_α_eV_Å": 0, "conduction_spin_splitting_meV": 0, "conduction_spin_splitting_coefficient_α_eV_Å": 0}, "structure": {"cell": {"a": 4.162, "b": 14.308, "c": 11.105}, "sites": [["Rb", "4c", 0, 0.2588, 0.25], ["La", "4a", 0, 0, 0], ["Zn", "4c", 0, 0.5401, 0.25], ["S", "4c", 0, 0.9438, 0.25], ["S", "8f", 0, 0.3746, 0.5748]], "relaxed_in": "r²SCAN+rVV10", "starting_structure": "a calculated one from the Alexandria database"}, "ground_state": {"method": "r²SCAN+rVV10", "program": "dft", "energy_above_hull_meV_per_atom": 29, "magnetic_order": "none"}, "notes_on_the_results": {"notes": ["Without the coupling, neither edge is a threefold level that lies clear of the other bands, so no split-off energy is given."]}, "run_times": {"this_property": ["r²SCAN single point, 2 runs (12 atoms): 16 s (40 k-points) and 18 s (108 k-points) on 4 vCPUs (Intel Xeon).", "r²SCAN single point with band energies (12 atoms, 40 k-points, bands at 52 k-points): 9 s on 16 vCPUs (Intel Xeon).", "r²SCAN single point with band energies (12 atoms, 40 k-points, bands at 8 k-points): 10 s on 4 vCPUs (Intel Xeon).", "r²SCAN+SOC single point with band energies (12 atoms, 40 k-points, with a search for the band edges over many further k-points): 12 s on 16 vCPUs (Intel Xeon).", "Together these used 8.5 vCPU-minutes."]}}